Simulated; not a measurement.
{"property": "capture of carriers at a defect's level", "host": "SiGe, ordered as zinc blende (the real alloy is random)", "formula": "SiGe", "space_group": "F-43m", "defect": "an interstitial Co", "symbol": "Co_i", "level": "(+1/0)", "series": ["Capture at the levels of Co_i in SiGe, ordered as zinc blende (the real alloy is random)", "Capture at the (+1/0) level of Co_i in SiGe, ordered as zinc blende (the real alloy is random), alone and with a neighbouring defect", "Capture at the (+1/0) level of interstitials in SiGe, ordered as zinc blende (the real alloy is random)", "Capture at the (+1/0) level of interstitial Co, in several hosts"], "method": "Every value is calculated by DFT, and not measured, in our plane-wave PAW DFT code. Each is under its method's name: the screened hybrid HSE06; DD-r²SCAN, which is r²SCAN with a share of 1/ε∞ = 0.081 of unscreened exact exchange; the middle-range hybrid HISS; or plain r²SCAN, whose gap is too narrow. The cell has 216 sites, on r²SCAN's lattice, with a shifted 2×2×2 k-mesh and smooth cutoffs centred on 390 eV (HSE06 and HISS) and 510 eV (DD-r²SCAN and r²SCAN). The defect's runs and the band edges take large frozen cores for Ge. Each charge's start came from a search of many sites, shapes and spins in r²SCAN and HSE06. HSE06 relaxed those starts. To find two states that a downhill path joins, one charge's structure is then given the other charge and relaxed. Each method relaxed both states at those spins, and followed each along the line through the minima, with closed shells kept unpolarised. Lower electronic states were searched for at both minima's structures, and not at the other points. The points take a looser SCF tolerance than the default, which moved a test's energy by under 0.2 meV. Where the carrier leaves its orbital on the defect, the difference of the two curves is extended as a straight line. Levels have Kumagai and Oba's correction (Phys. Rev. B 89, 195205), and count from that method's own band edges. Cross-sections follow Alkauskas, Yan and Van de Walle (Phys. Rev. B 90, 075202), on each method's anharmonic curves. All take HSE06's electron–phonon coupling with the bands within 26 meV of the edge, uncorrected for the cell's charge, and a point charge's Sommerfeld factor at HSE06's harmonic mean mass. That analysis is by our own code. There is no spin–orbit coupling, dispersion term, vibrational entropy or narrowing of the gap by vibrations.", "lab_check": {"result": "This kind missed most of the marks that were set before it was compared with measurements. Only its levels passed. The figures are HSE06's, mostly for Si, Ge and GaN, and no gate oxide or silicon nitride was checked.", "levels": "Passed in HSE06 and DD-r²SCAN, and missed in the other two. 55 of 57 were found, and missed by 0.13 eV on average (10% of the gap), and by up to 0.67. DD-r²SCAN's missed by 0.13, HISS's by 0.18 and r²SCAN's by 0.28. Differences within a host missed by 0.14 eV, which is 90% of their mean size, though those over 0.2 eV had the right sign in 93% of pairs. The only three in oxides (Ga₂O₃ and ZnO) were all about 0.4 eV too shallow (34 to 71% of their depth). HSE06's gaps of GaN and AlN are 8% too narrow, and the other hybrids' 5 to 16% too wide. Oxides' gaps may be further off.", "relaxation_energies": "Missed. 20 were too large by 0.17 eV on average (53% of the measured mean), as an offset and not a factor, and the other hybrids' were larger still. In GaN about 0.07 eV of that comes from how the measured ones are defined. Changes within a host were good to 28%, and those over 0.1 eV had the right sign in 96% of pairs. Ten phonon energies were 37% too low, largely as they leave out the ions beyond the cell.", "light": "Missed. All 16 energies were too low, by 0.45 eV on average (17%; DD-r²SCAN's missed by 12% and HISS's by 11%) and by up to 1.3 in ZnO, though changes over 0.2 eV within a host all had the right sign. Ten widths in GaN were within 11% on average, but their order was unreliable.", "cross_sections": "Missed badly. 30 of 44 got a value. The 16 that release under three times their relaxation energy were off by a median factor of 10, and by up to 10⁵. The other 14 were off by a median factor of about 6,000, and by up to 10¹⁰ or more, nearly all too low, as were all 7 at attractive centres.", "barriers": "Missed. The cross-sections' own had a value for only 11, which missed by 0.02 eV on average, or as much as their size. Of the 16 classical barriers on the curves, 8 were under 0.1 eV, and the rest were 0.12 to 2.3 eV. So a high barrier or a small cross-section here doesn't show that the real capture is slow."}, "known_error": "A random sample, of 69 levels of 25 defects, was repeated in HSE06 in a cell about twice as large, at one k-point. In gaps over 2 eV the levels moved by 0.3% of the gap on average, the relaxation energies by 1.5% of their mean and the barriers by 5% of theirs. In narrower gaps those were 1.3%, 7% and 27%, the last mostly in a few cases. Cross-sections typically moved under twofold, but at worst by over 10⁵ (in Ge). By the later, fuller set of those repeats, about one in nine distances between the minima, and one in seven Huang–Rhys factors, moved by 10% or more. Searching 26 crossings in all coordinates changed their barriers by about 20% of their mean, and lowered 5 by over 0.1 eV. In a small cell, VASP's HSE06 repeated 172 sums of the two relaxation energies to 0.3% of their mean in the wider gaps, and to 0.5% in the narrower. In one more it ended in another electronic state, and was 55% higher. A barrier that rests on an extended curve is rough. Searching 47 defects again, with three times the random moves, found a state that was over 0.1 eV lower at 5 of their 154 stable charges (3%), all in oxides.", "definitions": "Q is the mass-weighted distance along the straight line from the higher charge's minimum (x = 0) to the lower's (x = 1). A charge's relaxation energy is its energy at the other's structure above its own minimum. Its phonon energy is from the cell's curvature along Q about that minimum, and its Huang–Rhys factor counts the phonons in its relaxation. A barrier on the curves is the least classical energy at which the two states meet, with the carrier at its band's edge. Tunnelling or a crossing off the line can make a real activation energy far lower, and a repulsive centre's field adds to it. Marcus's is (released − λ)²/4λ, for the mean relaxation energy λ, where the two are within twofold. A capture is inverted if it releases more than the final charge's relaxation energy. Light's energies are vertical ones, between the level and that band's edge. They're given where they lie in the gap and both charges keep the carrier on the defect, and don't show that it glows. A width is at half height, for a Gaussian. It takes one vibration along the line for all those in the cell, and so is narrower than they would give wherever soft and stiff ones both take part. A cross-section is for direct capture by many phonons alone, into one final structure, and is the coefficient over √(3kT/m), with the density-of-states mass. It leaves out capture through excited or hydrogen-like states, other vibrations, Auger capture and light, so a real one can be far larger. The carrier is taken to be in its band, though many oxides trap holes by themselves. A host's atom between the sites, with an empty site beside it, has sometimes just swung aside by about 1 Å, with its bonds whole. A small v is a vacancy.", "band_gap_eV": {"HSE06": 1.09, "DD-r²SCAN": 1.1, "HISS": 1.35, "r²SCAN": 0.77}, "level_above_valence_band_eV": {"HSE06": 1.01, "DD-r²SCAN": 0.93, "HISS": 1.28, "r²SCAN": 0.68}, "distance_between_the_minima_u½Å": {"HSE06": 0.31, "DD-r²SCAN": 0.35, "HISS": 0.29, "r²SCAN": 0.33}, "longest_move_of_an_atom_Å": {"HSE06": 0.01, "DD-r²SCAN": 0.02, "HISS": 0.01, "r²SCAN": 0.01}, "states": [{"charge": 1, "net_spin_μB": 2, "structure_in_HSE06": "One Co lies between the sites, with 4 Si at 2.46 Å and 6 Ge at 2.80 Å.", "relaxation_energy_eV": {"HSE06": 0.01, "DD-r²SCAN": 0.01, "HISS": 0.01, "r²SCAN": 0.01}, "phonon_energy_meV": {"HSE06": 30, "DD-r²SCAN": 31, "HISS": 33, "r²SCAN": 30}, "Huang_Rhys_factor": {"HSE06": 0.36, "DD-r²SCAN": 0.44, "HISS": 0.34, "r²SCAN": 0.4}}, {"charge": 0, "net_spin_μB": 3, "structure_in_HSE06": "One Co lies between the sites, with 4 Si at 2.45 Å and 6 Ge at 2.80 Å.", "relaxation_energy_eV": {"HSE06": 0.01, "DD-r²SCAN": 0.01, "HISS": 0.01, "r²SCAN": 0.01}, "phonon_energy_meV": {"HSE06": 30, "DD-r²SCAN": 30, "HISS": 32, "r²SCAN": 29}, "Huang_Rhys_factor": {"HSE06": 0.35, "DD-r²SCAN": 0.43, "HISS": 0.33, "r²SCAN": 0.39}}], "electron_capture": {"reaction": "Co_i(+1) + e⁻ → Co_i(0)", "centre": "attractive", "energy_released_eV": {"HSE06": 0.08, "DD-r²SCAN": 0.17, "HISS": 0.07, "r²SCAN": 0.1}, "barrier_on_the_curves_eV": {"HSE06": 0.17, "DD-r²SCAN": 1.0, "HISS": 0.11, "r²SCAN": 0.23}, "Marcus's_barrier_eV": {"HSE06": 0.12, "DD-r²SCAN": 0.48, "HISS": 0.09, "r²SCAN": 0.15}, "emitted_light_eV": {"HSE06": 0.07, "DD-r²SCAN": 0.16, "HISS": 0.06, "r²SCAN": 0.08}, "its_width_at_0_K_eV": {"HSE06": 0.04, "DD-r²SCAN": 0.05, "HISS": 0.04, "r²SCAN": 0.04}, "absorbed_light_that_frees_the_carrier_eV": {"HSE06": 0.09, "DD-r²SCAN": 0.19, "HISS": 0.08, "r²SCAN": 0.11}, "doubts_on_the_cross_section": "In HSE06 the capture releases over three times its relaxation energy, where one vibration gives far too little, and other routes usually take over. An attractive centre often captures much faster through its hydrogen-like states.", "direct_multiphonon_cross_section_at_300_K_cm²": {"HSE06": 9.2e-15, "DD-r²SCAN": 1.1e-16, "HISS": 1.2e-14, "r²SCAN": 6.6e-15}, "its_range_among_the_hybrids_in_decades": 2.0, "in_HSE06": {"coupling_eV_per_u½Å": 0.031, "coupling_taken_at": "Co_i(+1)", "Sommerfeld_factor_at_300_K": 6.7, "coefficient_at_300_K_cm³_per_s": 1.9e-07, "cross_section_cm²": {"150 K": 1.2e-14, "450 K": 9.2e-15}, "its_activation_energy_near_300_K_eV": 0.0}}, "hole_capture": {"reaction": "Co_i(0) + h⁺ → Co_i(+1)", "centre": "neutral", "energy_released_eV": {"HSE06": 1.01, "DD-r²SCAN": 0.93, "HISS": 1.28, "r²SCAN": 0.68}, "barrier_on_the_curves_eV": {"HSE06": "over 2.5", "DD-r²SCAN": "over 2.5", "HISS": "over 2.5", "r²SCAN": "over 2.5"}, "Marcus's_barrier_eV": {"HSE06": "over 2.5", "DD-r²SCAN": "over 2.5", "HISS": "over 2.5", "r²SCAN": "over 2.5"}, "emitted_light_eV": {"HSE06": 1.0, "DD-r²SCAN": 0.91, "HISS": 1.27, "r²SCAN": 0.67}, "its_width_at_0_K_eV": {"HSE06": 0.04, "DD-r²SCAN": 0.05, "HISS": 0.05, "r²SCAN": 0.04}, "absorbed_light_that_frees_the_carrier_eV": {"HSE06": 1.02, "DD-r²SCAN": 0.94, "HISS": 1.29, "r²SCAN": 0.69}, "doubts_on_the_cross_section": "In HSE06 the capture releases over three times its relaxation energy, where one vibration gives far too little, and other routes usually take over. The coupling along the line is very weak, as it is where symmetry forbids it, so other vibrations, or a band just past the edge, may carry the capture.", "direct_multiphonon_cross_section_at_300_K_cm²": {"HSE06": "under 1e-24", "DD-r²SCAN": "under 1e-24", "HISS": "under 1e-24", "r²SCAN": "under 1e-24"}, "in_HSE06": {"coupling_eV_per_u½Å": 0.0002, "coupling_taken_at": "Co_i(+1)", "Sommerfeld_factor_at_300_K": 1.0}}, "agreement_between_methods": {"the_level_lies": {"in the gap's upper half": "HSE06, DD-r²SCAN, HISS and r²SCAN"}, "the_lower_barrier_on_the_curves_is": {"the electron's": "HSE06, DD-r²SCAN, HISS and r²SCAN"}, "the_electron's_capture_is": {"inverted": "HSE06, DD-r²SCAN, HISS and r²SCAN"}, "the_hole's_capture_is": {"inverted": "HSE06, DD-r²SCAN, HISS and r²SCAN"}, "range_of_λ_among_the_hybrids_as_percent_of_its_mean": 22}, "atoms_in_HSE06": {"orbital_that_takes_the_carrier": "By Löwdin's projections at x = 0.5 and one k-point, which can make like atoms differ, it has 11% on Co1 (mostly s), and 22% on the half of the atoms that is furthest from the defect.", "bonds_and_near_distances_that_change_most_Å_from_+1_to_0": ["Si3–Co1 2.459 → 2.447", "Si2–Co1 2.459 → 2.447", "Si1–Co1 2.459 → 2.447", "Si4–Co1 2.459 → 2.447", "Ge8–Si4 2.399 → 2.406", "Si1–Ge7 2.399 → 2.406"], "columns": "atom | place at x = 0, in Å from the defect's middle | move to x = 1, in Å | moments at x = 0 and 1, in μB", "nearest_atoms": ["Co1 | 0.00 0.00 0.00 | 0.00 0.00 0.00 | 1.81 1.91", "Si1 | -1.42 -1.42 -1.42 | 0.01 0.01 0.01 | 0.02 0.04", "Si2 | 1.42 1.42 -1.42 | -0.01 -0.01 0.01 | 0.02 0.04", "Si3 | -1.42 1.42 1.42 | 0.01 -0.01 -0.01 | 0.02 0.04", "Si4 | 1.42 -1.42 1.42 | -0.01 0.01 -0.01 | 0.02 0.04", "Ge1 | 0.00 0.00 -2.80 | 0.00 0.00 0.00 | 0.00 0.01", "Ge2 | 0.00 2.80 0.00 | 0.00 0.00 0.00 | 0.00 0.01", "Ge3 | -2.80 0.00 0.00 | 0.00 0.00 0.00 | 0.00 0.01", "Ge4 | 2.80 0.00 0.00 | 0.00 0.00 0.00 | 0.00 0.01", "Ge5 | 0.00 -2.80 0.00 | 0.00 0.00 0.00 | 0.00 0.01", "Ge6 | 0.00 0.00 2.80 | 0.00 0.00 0.00 | 0.00 0.01", "Ge7 | -2.81 -2.81 -2.81 | 0.00 0.00 0.00 | 0.00 0.02", "Ge8 | 2.81 -2.81 2.81 | 0.00 0.00 0.00 | 0.00 0.02"]}, "curves_in_HSE06": {"columns": "x | Q in u½Å | the cell's energy in eV above its own minimum, of Co_i(+1) | of Co_i(0). Brackets mark a point that the curve leaves out, as one charge's electrons are changing their state there or before it, and a dash one that wasn't obtained.", "points": ["-15.65 | -4.90 | 2.597 | –", "-11.45 | -3.58 | 1.398 | (1.546)", "-7.47 | -2.34 | 0.598 | 0.731", "-3.60 | -1.13 | 0.139 | 0.216", "0.00 | 0.00 | 0.000 | 0.010", "0.50 | 0.16 | 0.003 | 0.003", "1.00 | 0.31 | 0.011 | 0.000", "4.69 | 1.47 | 0.239 | 0.141", "8.60 | 2.69 | 0.808 | 0.602", "12.56 | 3.93 | 1.732 | 1.403", "16.70 | 5.23 | 3.074 | 2.604"]}, "host_crystal": {"primitive_cell_Å": ["2.7734 -2.7734 0.0000", "-2.7734 0.0000 -2.7734", "2.7734 2.7734 0.0000"], "supercell_matrix": [[3, 6, 3], [3, 0, 3], [3, 0, -3]], "nearest_image_Å": 16.6, "means_over_directions_in_HSE06": {"optical_permittivity": 12.37, "static_permittivity": 12.4}, "masses_of_one_band_and_valley_in_HSE06": {"electron": {"density_of_states": 0.33, "harmonic_mean": 0.26}, "hole": {"density_of_states": 0.46, "harmonic_mean": 0.16}}}, "run_times": ["HSE06 relaxation and search for lower electronic states in our DFT code, 3 runs (217 atoms): 45 to 61 s each on one H100.", "HSE06 in our DFT code: both charges' relaxations, the points of both curves, and the searches for lower electronic states (217 atoms): 528 s on one H100.", "HSE06 relaxation of the perfect supercell, and band edges in the primitive cell, in our DFT code (216 atoms): 18 s on one H200.", "HSE06 electron–phonon couplings with the band edges in our DFT code (217 atoms): 626 s on one H100.", "DD-r²SCAN in our DFT code: both charges' relaxations, the points of both curves, and the searches for lower electronic states (217 atoms): 945 s on one H100.", "DD-r²SCAN relaxation of the perfect supercell, and band edges in the primitive cell, in our DFT code (216 atoms): 23 s on one H200.", "HISS in our DFT code: both charges' relaxations, the points of both curves, and the searches for lower electronic states (217 atoms): 513 s on one H100.", "HISS relaxation of the perfect supercell, and band edges in the primitive cell, in our DFT code (216 atoms): 36 s on one H200.", "r²SCAN in our DFT code: both charges' relaxations, the points of both curves, and the searches for lower electronic states (217 atoms): 5,232 s on 32 vCPUs (AMD EPYC).", "r²SCAN relaxation of the perfect supercell, and band edges in the primitive cell, in our DFT code (216 atoms): 63 s on 32 vCPUs (AMD EPYC)."]}